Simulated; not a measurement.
{"step": "Cu(P(CH3)3)(acac)* → Cu(acac)* + P(CH3)3*", "covered_by": "CH3*, 10 in the cell, or 5.5 a nm²", "abbreviations": {"acac": "acetylacetonate, C5H7O2"}, "face": "θ-CuAl₂(001)", "about": "Part of a network of reactions for the thermal atomic layer deposition of CuAl2 on itself. The slab was cut from the crystal at rev-vdW-DF2's lattice (a = 6.044, c = 4.870 Å), and is 7.1 Å thick, with its lowest 55% of atoms held and Al outermost. In rev-vdW-DF2 it had the lowest surface energy of 29 endings of 9 low-index faces that aren't polar, each in its smallest cell, at chemical potentials midway between those of the film's equilibria with its two neighbouring solids. In rev-vdW-DF2's tests of this slab with Cl, CO and an adatom, a finer k-mesh than the energies' moved an energy of adsorption by up to 0.07 eV (5.8%), a wider cell (where the site was the same) by 0.02 eV (1.8%), and more held layers by 0.10 eV (8.0%), where the percentages are of those energies' mean size. The film is taken to be this form of the crystal, though it may grow in another, or be amorphous.", "method": "Plane-wave PAW DFT in our DFT code. rev-vdW-DF2 made the structures and vibrations, from starts that learned potentials proposed, and r²SCAN+rVV10, optB88-vdW and RPBE are single points on those structures. optB88-vdW is close kin to rev-vdW-DF2, so their agreement shows little. RPBE has no dispersion, so it binds large fragments too weakly, to the slab and to each other. A star marks what is adsorbed. Energies are electronic, with no zero-point energy unless they say so. PET-MAD ran with D3 dispersion. The slab is Al80Cu30, with its lowest 60 atoms held, in a cell of 1.83 nm² by 25 Å, with a dipole correction. Its k-mesh is 2×2 shifted for structures and 3×3 for energies, which are extrapolated from a Gaussian smearing of 0.2 eV. Each energy had a search for lower electronic states. rev-vdW-DF2's also tested for a magnet, and the other methods have spin only where it found one. In a bond or a structure the slab's atoms are marked (s) and the layer's (l), and z is from the slab's highest atom under the layer alone. Atoms count as bonded within 1.22 times the sum of their covalent radii plus 0.1 Å, and hollows of different stacking aren't told apart. Wavenumbers are with the slab held still, so by the reduced mass the stretch of a bond to one of its atoms is too low, by up to about half where that atom is much the lighter. The layer is held still too, so the stretch of a heavy atom's bond to one of its light atoms can be several times too low. The layer's copies are spectators, and whatever the equation names is added to them. Every structure has that same count, which stay whole on the slab but are arranged anew, and its energy is taken against the layer alone, as its own search arranged it, which needn't be the lowest way. What is added can squeeze the spectators into the rest of a small cell, which can cost more than on a wide face at this coverage. Only a metal atom that is added, bare or in a complex, may bond to spectators, and not if one of its ligands is their like. Any other bond to one counts as another species, and so as another step. Whether such a layer would form, or last at a process's temperature, isn't tested here. Each reactant and product is at its lowest found, in a cell of its own with the whole layer. But Cu(P(CH3)3)(acac)* was sought by landing the free molecule, so a lower form may lie behind a barrier. A path may pass through such a form, and the values still count from the given one.", "the_layer_alone_in_rev-vdW-DF2": {"copies_by_their_bonds": {"C to 1 Al": 10}, "it_rebuilds_the_face": "It moves atoms of the slab by up to about 0.9 Å."}, "search": "The learned potential PET-MAD began 18 scans and 40 guesses with the bonds half made, tried tops in 80 further arrangements of the spectators, and refined the lowest. A further search put DFT's top on the clean face among the spectators. DFT tried only the lowest few paths, and a lower one may exist. Moves between sites, of the spectators too, are taken to be faster than the step.", "known_errors": ["Against 15 barriers of small molecules on Ru, Rh, Ir and NiAl, derived from measurements (three are those of functionals that match molecular beams, one of them RPBE), the mean absolute error was 0.41 eV (46% of the mean size) in rev-vdW-DF2, 0.50 (55%) in r²SCAN+rVV10, 0.35 (39%) in optB88-vdW and 0.16 (18%) in RPBE. On average rev-vdW-DF2 put the 7 from the gas 0.56 eV (77%) too low, the 5 splittings on the surface 0.29 eV (31%) too low and the 3 recombinations 0.28 eV (22%) too high. In rev-vdW-DF2, 29 differences between them of over 0.2 eV (0.87 on average) were 58% off, and 86% had the right sign. So rev-vdW-DF2 missed our pass mark (0.2 eV and 25%, with differences under 50% off and 85% right in sign). RPBE met it. Trends between faces are barely tested. No measured case had a halogen, a precursor or a large ligand, or was on Mo or a silicide.", "In all 26 whole reactions that were checked against tabulated enthalpies (of metal halides, carbonyls and RuO₄), all four methods put the way from the gaseous precursor to the film too far uphill, by a mean 1.6 to 1.9 eV a molecule (47% to 57% of the mean size). Their spread doesn't show this error, and how it's shared among the steps is unknown.", "That check is of clean faces. Among spectators only two values were checked, water's binding among O on Ru and CO's barrier to burning among O on Rh (with 0.44 of a layer, against the measured 0.5), and the mean absolute error was 0.18 eV (20% of the mean size) in rev-vdW-DF2, 0.33 (37%) in r²SCAN+rVV10, 0.18 (21%) in optB88-vdW and 0.27 (30%) in RPBE. These are too few for a pass.", "A lower arrangement may exist. A fragment that is no step's reactant has seldom had such a start.", "Of 161 random states and tops on covered faces, a search twice as long from another seed found one lower by over 0.1 eV for 29 (18%), by 1.12 eV at most, and only a higher one for 25. It found one for 1 of the 2 that had none.", "In 14 random cases with no spin in the narrower cells, VASP's r²SCAN+rVV10 gave the saddles' heights over their two ends within 0.008 eV of this program's on average (1.0% of their mean size), and 0.04 eV at worst."], "outcome": "The top is a saddle that was converged on DFT's forces, with a negative curvature along its mode. DFT relaxations from its two sides gave the structures before and after it. Those could stop at 0.05 eV/Å, so either may be a shelf and no true minimum.", "top_above_the_reactants_eV": {"covered": {"rev-vdW-DF2": 1.52, "r²SCAN+rVV10": 1.43, "optB88-vdW": 1.61, "RPBE": 2.05, "range": "0.62 eV, 38% of their mean size (0.18 eV without RPBE)"}, "clean": {"rev-vdW-DF2": 0.67, "r²SCAN+rVV10": 0.85, "optB88-vdW": 0.61, "RPBE": 0.79}}, "top_above_the_free_molecule_eV": {"covered": {"rev-vdW-DF2": -1.36, "r²SCAN+rVV10": -1.9, "optB88-vdW": -1.61, "RPBE": 2.43, "range": "4.33 eV, 237% of their mean size (0.54 eV without RPBE)", "signs": "differ, but only by RPBE's"}, "clean": {"rev-vdW-DF2": -3.05, "r²SCAN+rVV10": -3.12, "optB88-vdW": -3.38, "RPBE": -0.97}}, "rise_of_the_top_from_the_clean_face_eV": {"rev-vdW-DF2": 1.69, "r²SCAN+rVV10": 1.22, "optB88-vdW": 1.77, "RPBE": 3.41, "range": "2.19 eV, 108% of their mean size (0.55 eV without RPBE)", "signs": "agree"}, "entrance": "PET-MAD pressed the molecule through the layer onto the slab and lifted it off in several ways, and DFT relaxed only the highest point of the lowest one or two, with the height of its centre held and springs that keep its bonds from stretching far, which can raise it. A point whose layer then moved by over 0.8 Å is passed over, so the easiest way in may be lower. It lay 3.9 Å from the slab, and at -0.36 eV against the free molecule in rev-vdW-DF2. So no clear barrier over the gas was seen, but the potential may hide one further in. The layer moved by up to 0.6 Å in that relaxation, so a point further in may lie higher.", "rates": {"about": "By transition-state theory, at kT/h over the highest in free energy of the top and the two sides, with no tunnelling, diffusion or count of equivalent paths. Where two fragments meet, a constant is per site, and is to be multiplied by both coverages. The adsorbate's atoms vibrate harmonically on a rigid slab, with imaginary modes and those under 50 cm⁻¹ raised to that, which understates the entropy of what is loosely bound. They leave out the layer's own vibrations and the entropy of its arrangements. The products apart have no energy here, so no rise to them is counted.", "°C": [200, 300, 400], "forward": {"rev-vdW-DF2_zero_point_change_to_the_top_eV": 0.02, "rev-vdW-DF2_prefactor_over_the_top_at_300_°C_per_s": "5.0e+11", "log10_rate_constant_per_s": {"rev-vdW-DF2": [-4.7, -1.9, 0.1], "r²SCAN+rVV10": [-3.7, -1.0, 0.9], "optB88-vdW": [-5.6, -2.6, -0.5], "RPBE": [-10.3, -6.5, -3.8], "range": [6.6, 5.5, 4.7], "range_without_RPBE": [1.9, 1.6, 1.4]}}, "from_the_gas": {"about": "Of an ideal gas that is trapped at every collision, and then either leaves or takes this step, on 15 sites a nm². It assumes a free way to where the path begins, which may be a ready hole in the layer, so the real chance may be orders of magnitude lower.", "collisions_per_site_and_s_at_10_Pa": [5200.0, 4700.0, 4400.0], "log10_chance_per_collision_if_the_way_in_is_free": {"rev-vdW-DF2": [0.0, 0.0, -0.3], "r²SCAN+rVV10": [0.0, 0.0, 0.0], "optB88-vdW": [0.0, 0.0, 0.0], "RPBE": [-36.5, -31.8, -28.5], "range": [36.5, 31.8, 28.5], "range_without_RPBE": [0.0, 0.0, 0.3]}}}, "in_rev-vdW-DF2": {"apart": {"Cu(P(CH3)3)(acac)*": "Cu to 2 Al; O to 1 Al; C to 1 Al; O to 2 Al"}, "along_the_path": {"before": {"eV_against_the_top_on_the_structures_mesh": -1.14, "parting_Cu1–P20_Å": 2.27, "bonded": "Cu to 3 Al; O to 1 Al; C to 1 Al; O to 2 Al"}, "top": {"eV_against_the_top_on_the_structures_mesh": 0.0, "parting_Cu1–P20_Å": 3.51, "bonded": "Cu to 4 Al; O to 1 Al; C to 1 Al; O to 2 Al; P to 1 Al"}, "after": {"eV_against_the_top_on_the_structures_mesh": -0.46, "parting_Cu1–P20_Å": 4.24, "bonded": "Cu to 6 Al and 2 Cu; O to 1 Al; C to 1 Al; O to 2 Al; P to 1 Al"}}, "at_the_top": {"bonds_to_the_slab_Å": {"Cu1–Al(s)": [2.33, 2.33, 2.43, 2.47], "O7–Al(s)": [1.87], "C10–Al(s)": [2.08], "O15–Al(s)": [1.84, 1.88], "P20–Al(s)": [2.64]}, "own_bonds_Å": {"C2–C6": 1.49, "Cu1–O7": 2.02, "C6–O7": 1.37, "C6–C8": 1.34, "C8–C10": 1.47, "C10–C11": 1.51, "C10–O15": 1.52, "C16–P20": 1.83, "P20–C21": 1.84, "P20–C25": 1.84}, "bader_charge_e": -3.45, "bader_charges_e": {"Cu1": -1.09, "C2": 0.03, "C6": 0.49, "O7": -1.3, "C8": -0.05, "C10": -0.18, "C11": 0.03, "O15": -1.43, "C16": -0.54, "P20": 1.26, "C21": -0.51, "C25": -0.52}, "work_function_eV": {"the_layer_alone": 4.52, "with_it": 3.74}, "wavenumbers_cm-1": "1 67 80 94 102 117 137 140 158 169 176 188 193 197 228 232 246 252 259 265 272 278 294 315 338 386 428 490 522 529 586 643 657 699 708 710 783 796 821 831 885 921 923 932 941 998 1017 1025 1064 1158 1190 1263 1268 1288 1303 1341 1356 1392 1402 1406 1410 1413 1415 1419 1421 1425 1443 1658 2915 2922 2936 2940 2946 2975 2994 3011 3023 3029 3030 3052 3063 3064 3069 3084", "to_the_nearest_spectators_Å": ["H17–H(l) 2.07", "H9–H(l) 2.12", "H27–H(l) 2.26"], "structure_Å": "Cu1 0.00 0.00 0.36; C2 -1.66 -0.14 3.36; H3 -1.40 0.80 2.86; H4 -2.61 0.01 3.90; H5 -0.87 -0.36 4.11; C6 -1.78 -1.24 2.36; O7 -0.68 -1.46 1.57; C8 -2.90 -1.98 2.24; H9 -3.72 -1.76 2.93; C10 -3.16 -3.13 1.35; C11 -3.73 -4.27 2.17; H12 -4.67 -3.95 2.65; H13 -3.95 -5.13 1.54; H14 -3.02 -4.57 2.96; O15 -1.87 -3.64 0.72; C16 1.71 0.56 3.15; H17 2.66 0.19 2.74; H18 1.77 0.55 4.25; H19 0.91 -0.11 2.81; P20 1.50 2.29 2.56; C21 3.13 2.94 3.10; H22 3.44 2.40 4.01; H23 3.88 2.77 2.32; H24 3.08 4.01 3.32; C25 0.37 3.03 3.81; H26 0.31 4.12 3.65; H27 -0.64 2.61 3.72; H28 0.75 2.84 4.82; Al(s) 0.76 2.29 0.03; Al(s) -1.80 1.27 -0.40; Al(s) 2.23 -0.02 -0.31; Al(s) -0.91 -2.25 -0.10; Al(s) -4.07 -2.68 -0.46; Al(s) -1.91 -4.88 -0.64; H(l) 4.15 -1.17 2.26; H(l) -5.37 -1.15 1.76; H(l) -2.03 3.26 2.06"}}, "notes": ["On the clean face, the Cu–P distance is already 3.07 Å in the minimum before the saddle, which is past what counts as a bond.", "Past the top further bonds part, to give Cu* + acac* + P(CH3)3*, so the path doesn't end at the equation's products.", "In RPBE the reactant lies above the free molecule at this structure, so barriers and rates from that state mean little there."], "doubts": ["Some of these results are doubtful; see the notes after them."], "notes_on_the_results": {"doubts": ["Cu(P(CH3)3)(acac)*, with the layer, moves an atom of the slab by about 0.87 Å, so it doesn't simply lie on the face as that was cut.", "On PET-MAD 32 of 112 starts of Cu(P(CH3)3)(acac)* broke up, so it may split where it reaches the slab, as most of those starts put it in a ready hole in the layer. Its state is only the lowest that stayed whole.", "On a rigid slab the saddle has no imaginary mode, so its lowest one is left out of the rates.", "The top, with the layer, moves an atom of the slab by about 1.13 Å, so it doesn't simply lie on the face as that was cut."]}, "run_times": ["a search for a fragment's layers with the learned potential PET-MAD (210 atoms): 7,570 s on 16 vCPUs (AMD EPYC).", "anneals by molecular dynamics, and relaxations with a learned potential, and not DFT (150 atoms): 163 s on one shared H100.", "relaxations with a learned potential, and not DFT (150 atoms): 1 s on one shared H100.", "rev-vdW-DF2 relaxation of a slab in our DFT code, 5 runs (150 atoms): 147 to 566 s each on 16 vCPUs (AMD EPYC, Intel Xeon).", "rev-vdW-DF2 single point on a slab in our DFT code, with a search for lower electronic states, 4 runs (150 to 178 atoms): 43 to 295 s each on 16 vCPUs (AMD EPYC).", "a search for a fragment's poses with the learned potential PET-MAD (138 atoms): 2,880 s on 16 vCPUs (AMD EPYC).", "a search for a step's saddles with the learned potential PET-MAD, 3 runs (138 to 178 atoms): 1,497 to 6,241 s each on 16 vCPUs (AMD EPYC, Intel Xeon).", "a search for a fragment's poses among spectators with the learned potential PET-MAD (178 atoms): 5,472 s on 16 vCPUs (Intel Xeon).", "rev-vdW-DF2 search for a saddle and its ends in our DFT code, with the learned potential PET-MAD choosing the steps, 2 runs (178 atoms): 802 to 2,895 s each on 16 vCPUs (Intel Xeon).", "r²SCAN+rVV10 single point on a slab in our DFT code, with a search for lower electronic states, 2 runs (150 to 178 atoms): 374 to 486 s each on 16 vCPUs (Intel Xeon).", "optB88-vdW single point on a slab in our DFT code, with a search for lower electronic states, 2 runs (150 to 178 atoms): 79 to 91 s each on 16 vCPUs (AMD EPYC).", "RPBE single point on a slab in our DFT code, with a search for lower electronic states, 2 runs (150 to 178 atoms): 218 to 232 s each on 16 vCPUs (Intel Xeon).", "rev-vdW-DF2 force constants of an adsorbate by finite differences in our DFT code, 5 runs (178 atoms): 702 to 2,256 s each on 16 vCPUs (AMD EPYC, Intel Xeon)."]}